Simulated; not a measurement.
{"formula": "Li2Sr3Mg2Bi4", "space_group": "P-3m1", "property": "electric field gradients and quadrupole couplings", "method": {"name": "r²SCAN+rVV10", "program": "dft", "known_error": "In our tests on 74 crystals, 83 quadrupole couplings of various elements lay typically 10% from the measured ones, and within 25% four times in five, though small ones can be far off."}, "notes": ["The gradients are for atoms at rest. Vzz is the tensor's principal value of largest size. A coupling is the size of eQVzz/h, for the isotope's tabulated quadrupole moment Q (Stone, IAEA, INDC(NDS)-0833, 2021, and for Bi arXiv:2503.19488). A site's number counts its element's sites in the structure's order. The gradients are calculated with harder PAW data than usual, which can change the gradients at elements other than Bi by about a tenth.", "Spin–orbit coupling is left out, which can move the gradients at and beside Bi. In our tests it moved some heavy elements' by next to nothing, and Bi's in Bi₂Se₃ by over half.", "The remaining notes are on the crystal's structure and ground state.", "The ground state's two gaps alone don't show whether spin–orbit coupling has inverted the bands.", "Without spin–orbit coupling, the gap in r²SCAN+rVV10 of a compound of Pb, Bi or Po can be far wider than the real one, as it is in PbTe and Bi₂Te₃.", "With spin–orbit coupling a gap in r²SCAN+rVV10 is usually too narrow, unless the bands are inverted, so it needn't be nearer the real one than the gap without."], "structure": {"cell": {"a": 4.831, "c": 16.479}, "sites": [["Li", "2d", "1/3", "2/3", 0.1289], ["Sr", "1a", 0, 0, 0], ["Sr", "2c", 0, 0, 0.2611], ["Mg", "2d", "1/3", "2/3", 0.561], ["Bi", "2d", "1/3", "2/3", 0.3814], ["Bi", "2d", "1/3", "2/3", 0.8702]], "relaxed_in": "r²SCAN+rVV10", "starting_structure": "a calculated one from the Alexandria database"}, "values": {"sites": {"Li": {"Vzz_1e21_V_per_m2": 0.21, "asymmetry": 0.0, "isotope": "7Li", "quadrupole_coupling_size_MHz": 0.205, "highest_NQR_line_MHz": 0.102}, "Sr1": {"Vzz_1e21_V_per_m2": -0.84, "asymmetry": 0.0, "isotope": "87Sr", "quadrupole_coupling_size_MHz": 6.21, "highest_NQR_line_MHz": 1.03}, "Sr2": {"Vzz_1e21_V_per_m2": -0.65, "asymmetry": 0.0, "isotope": "87Sr", "quadrupole_coupling_size_MHz": 4.76, "highest_NQR_line_MHz": 0.793}, "Mg": {"Vzz_1e21_V_per_m2": -0.053, "asymmetry": 0.0, "isotope": "25Mg", "quadrupole_coupling_size_MHz": 0.255, "highest_NQR_line_MHz": 0.077}, "Bi1": {"Vzz_1e21_V_per_m2": 2.75, "asymmetry": 0.0, "Vzz_axis": "along c (towards a neighbouring Mg)", "isotope": "209Bi", "quadrupole_coupling_size_MHz": 28.1, "highest_NQR_line_MHz": 4.68}, "Bi2": {"Vzz_1e21_V_per_m2": 6.22, "asymmetry": 0.0, "Vzz_axis": "along c", "isotope": "209Bi", "quadrupole_coupling_size_MHz": 63.5, "highest_NQR_line_MHz": 10.6}}}, "ground_state": {"method": "r²SCAN+rVV10", "program": "dft", "energy_above_hull_meV_per_atom": 8, "magnetic_order": "none"}, "notes_on_the_results": {"notes": ["By Löwdin's projections, Bi1's p orbital along the axis of Vzz holds 1.53 electrons, and the two across it 1.53 each on average; Bi2's p orbital along the axis of Vzz holds 1.43 electrons, and the two across it 1.44 each on average. These counts move charge from anions to cations, so they compare only between sites with like neighbours, and to about 0.03 electron. In our tests an imbalance of under 0.2 electron followed the gradient poorly."]}, "run_times": {"this_property": ["r²SCAN+rVV10 single point with electric field gradients (11 atoms, 144 k-points, 800 eV cutoff): 1.9 min on 4 vCPUs (Intel Xeon).", "r²SCAN+rVV10 single point (11 atoms, 144 k-points): 39 s on 4 vCPUs (Intel Xeon).", "Together these used 10 vCPU-minutes."]}}